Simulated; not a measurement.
{"formula": "WNi4Pd", "space_group": "F-43m", "property": "orbital make-up of the electronic states", "method": {"name": "r²SCAN, with Löwdin's projections of the states", "program": "our DFT code", "known_error": "In our tests on 61 crystals, our DFT code and VASP agreed within 0.05 eV on a centre and 1 point on a share nine times in ten, but another choice of orbitals often changes a share by 10 to 60% of itself, and typically moves a centre by 0.1 eV, or by 0.3 for an early metal's d and 0.7 for a metal's p."}, "notes": ["Our DFT code projects the states on free atoms' orbitals, made orthogonal by Löwdin's method, and our own script averages over energy, so counts and shares are approximate.", "A shell's centre is the mean energy of the middle 80% of its filled states, over all its element's atoms, and its marks are the means around their 10% and 90% points. Its count includes its share of the bonds, so a formally empty shell has one too.", "Energies are from the Fermi level, and states are counted down to −12 eV, or −17 for W 5d. A shell may have gaps between its marks, so its centre is a mean and needn't be a level. Weight in a distant band can pull a mark far out, and the centre too.", "Densities of states are of both spins, and are converged to about 5%, except beside narrow peaks and in dips. Those at the Fermi level are averaged over about 0.1 eV, so beside a steep edge they take in its tail.", "The rest of the states lies in shells that aren't named, such as most elements' outer s, or in no orbital, as between the atoms. Most metals' empty p shells aren't projected on, so their neighbours' counts and shares take in part of that weight.", "These states are calculated without spin–orbit coupling, which would split W 5d."], "caution": "The crystal's structure or ground state is in some doubt; see the notes after the results.", "structure": {"cell": {"a": 6.563}, "sites": [["W", "4a", 0, 0, 0], ["Ni", "16e", 0.6251, 0.6251, 0.6251], ["Pd", "4c", 0.25, 0.25, 0.25]], "relaxed_in": "r²SCAN", "starting_structure": "a calculated one from the Alexandria database"}, "values": {"filled_shells": {"W 5d": {"electrons_per_atom": 5.0, "centre_eV": -3.37, "lower_mark_eV": -5.7, "upper_mark_eV": -1.0}, "Ni 3d": {"electrons_per_atom": 8.8, "centre_eV": -2.37, "lower_mark_eV": -4.5, "upper_mark_eV": -0.8}, "Pd 4d": {"electrons_per_atom": 9.2, "centre_eV": -3.73, "lower_mark_eV": -5.6, "upper_mark_eV": -1.3}}, "states_at_the_fermi_level_per_eV_per_atom": 0.77, "mean_states_per_eV_per_atom_in_ranges_from_the_fermi_level": {"−1.5 to 0 eV": 1.63, "−0.3 to 0 eV": 0.63, "0 to 0.3 eV": 0.7, "0 to 1.5 eV": 0.87}, "shares_at_the_fermi_level_percent": {"Ni 3d": 68, "W 5d": 17, "Pd 4d": 4, "the rest": 10}, "states_at_the_fermi_level_per_eV_per_atom_of_its_element": {"W 5d": 0.79, "Ni 3d": 0.79, "Pd 4d": 0.2}}, "ground_state": {"method": "r²SCAN", "program": "our DFT code", "energy_above_hull_meV_per_atom": 35, "magnetic_order": "ferromagnetic", "kind_of_order_is_decided_in_this_method": false}, "notes_on_the_results": {"notes": ["Within 1.5 eV of the Fermi level the density of states, per eV and atom and averaged over about 0.1 eV, is highest (3.05) at −1.15 eV. It stays above half of that from −1.48 to −0.68 eV. Within 1.5 eV of the Fermi level it is lowest (0.32) at +1.35 eV.", "The remaining notes are on the crystal's structure and ground state.", "The magnetic order is undecided, since the lowest states are too close to rank with confidence. DFT often gives a metal weak moments that the real one lacks, so this one's may not be real."]}, "run_times": {"this_property": ["Our DFT code, r²SCAN single point with density of states (6 atoms, 9×9×9 k-mesh, 17×17×17 k-mesh for the density of states, spin-polarised): 67 s on 4 vCPUs (AMD EPYC)."]}}